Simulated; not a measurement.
{"formula": "Y3Ni2B2N3", "space_group": "I4/mmm", "property": "Bader charges", "method": {"name": "r²SCAN, with Bader's analysis of the density", "program": "our DFT code", "known_error": "In our tests on over 100 crystals, our DFT code's and VASP's mean charges of an element differed by 0.01 e in the median, and by about 0.3 e at most, in perchlorates, where our DFT code's match a calculation with all the electrons."}, "notes": ["Sites are numbered by element in the order of the structure's list, and are given only where an element's atoms differ by 0.05 e or more.", "A Bader charge is not an oxidation state: in a salt it's usually smaller, and in an alloy it also counts how the atoms share the space.", "Our own script averages the atoms' charges, and gives any maximum of the density on a bond between two like atoms of a non-metal or metalloid to those atoms.", "Electrons between the atoms, as in an electride, count as an atom's unless the density has a maximum there."], "structure": {"cell": {"a": 3.461, "c": 20.078}, "sites": [["Y", "2a", 0, 0, 0], ["Y", "4e", 0, 0, 0.3764], ["Ni", "4d", 0, 0.5, 0.25], ["B", "4e", 0, 0, 0.1895], ["N", "2b", 0, 0, 0.5], ["N", "4e", 0, 0, 0.1167]], "relaxed_in": "r²SCAN", "starting_structure": "a calculated one from the Alexandria database"}, "values": {"mean_charges_e": {"Y": 1.93, "Ni": -0.2, "B": 0.44, "N": -2.09}, "charges_of_unlike_sites_e": {"N1": -1.96, "N2": -2.15}, "mean_basin_volumes_Å3": {"Y": 12.8, "Ni": 11.9, "B": 6.7, "N": 14.8}}, "ground_state": {"method": "r²SCAN", "program": "our DFT code", "energy_above_hull_meV_per_atom": 0, "magnetic_order": "none"}, "run_times": {"this_property": ["Our DFT code, r²SCAN single point with Bader charges (10 atoms, 800 k-points): 31 s on 4 vCPUs (AMD EPYC)."]}}